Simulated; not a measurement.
{"formula": "Tl2Pb2OsO6", "space_group": "C2/m", "property": "plasma frequency and Fermi velocity", "method": {"name": "r²SCAN", "program": "The DFT code and BoltzTraP2 26.3.1", "known_error": "In our tests on 28 metals, its plasma frequencies missed the measured ones by 13% in the median and were mostly too high, most of all in the magnets Fe and FeSn, at 1.7 and 2.6 times the measured."}, "notes": ["BoltzTraP2 interpolated the bands from 2057 irreducible k-points. The sums over the Fermi surface are at 300 K, without spin–orbit coupling. The plasma frequency is Drude's, unscreened. All electrons are taken to have one mean free path λ, which isn't calculated. Correlations that make electrons heavier are left out.", "These are the figures of the magnetic order that is given, and can change much with that order.", "The remaining notes are on the crystal's structure and ground state.", "Without a U, r²SCAN can turn an insulating oxide or halide with moments into a metal.", "The magnetic orders were compared without spin–orbit coupling, which is strong on Os, and can change which is lowest.", "r²SCAN can give a metal moments that are too large, or that the real one lacks, and can choose the wrong order."], "caution": "Some of these results are doubtful; see the notes after them.", "values": {"plasma_frequency_eV": 1.32, "rms_fermi_velocity_1e5_m_per_s": 2.61, "resistivity_times_mean_free_path_1e-16_ohm_m2": 78.3, "lowest_plasma_frequency_eV": 0.98, "highest_plasma_frequency_eV": 1.69, "resistivity_times_mean_free_path_along_best_axis_1e-16_ohm_m2": 50.6, "resistivity_times_mean_free_path_along_worst_axis_1e-16_ohm_m2": 122, "spin_polarisation_of_current_percent": 100}, "structure": {"cell": {"a": 6.409, "b": 10.081, "c": 6.385, "beta": 103.62}, "sites": [["Tl", "4g", 0, 0.1714, 0], ["Pb", "4h", 0, 0.3361, 0.5], ["Os", "2c", 0, 0, 0.5], ["O", "4i", 0.1694, 0, 0.2857], ["O", "8j", 0.1795, 0.1412, 0.6554]], "relaxed_in": "r²SCAN", "starting_structure": "a calculated one from the Alexandria database"}, "ground_state": {"method": "r²SCAN", "program": "dft", "energy_above_hull_meV_per_atom": 75, "magnetic_order": "ferromagnetic"}, "notes_on_the_results": {"notes": ["The plasma frequency is 1.69 eV at 6° from a, 1.19 at 6° from the normal to the ab plane and 0.98 along b, with a root mean square of 1.32.", "The resistivity times λ is 50.6 × 10⁻¹⁶ Ω m² at 6° from a, 96.6 at 6° from the normal to the ab plane and 122 along b, with a harmonic mean of 78.3.", "The mean plasma frequency is 1.32 eV for the majority spin and 0.00 eV for the minority spin, which add in squares. In these sums the two spins have 0.18 and 0.00 states per eV and atom. With one relaxation time, the current's spin polarisation is 100%, in favour of the majority spin.", "In this method it has few carriers, whose number rests on a slight overlap of the bands, so these figures are only rough."]}, "run_times": {"this_property": ["r²SCAN single point with band energies, 8 runs (11 atoms, 512 k-points, spin-polarised): from 41 s (bands at 327 k-points) to 82 s (bands at 320 k-points) on 16 vCPUs (Intel Xeon), summing to 7.8 min.", "BoltzTraP2, band interpolation and Boltzmann transport, 4 runs (11 atoms, 5 bands): from 3 s (112 irreducible k-points) to 17 s (2,057 irreducible k-points) on 4 vCPUs (Intel Xeon), summing to 28 s.", "Together these used 2.1 vCPU-hours."]}}